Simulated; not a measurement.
{"formula": "PdSbSe", "space_group": "P2_13", "property": "Bader charges", "method": {"name": "r²SCAN, with Bader's analysis of the density", "program": "our DFT code", "known_error": "In our tests on over 100 crystals, our DFT code's and VASP's mean charges of an element differed by 0.01 e in the median, and by about 0.3 e at most, in perchlorates, where our DFT code's match a calculation with all the electrons."}, "notes": ["A Bader charge is not an oxidation state: in a salt it's usually smaller, and in an alloy it also counts how the atoms share the space.", "Our own script averages the atoms' charges, and gives any maximum of the density on a bond between two like atoms of a non-metal or metalloid to those atoms.", "Electrons between the atoms, as in an electride, count as an atom's unless the density has a maximum there.", "The values leave out spin–orbit coupling."], "structure": {"cell": {"a": 6.389}, "sites": [["Pd", "4a", 0.2515, 0.2515, 0.2515], ["Sb", "4a", 0.6283, 0.6283, 0.6283], ["Se", "4a", 0.8675, 0.8675, 0.8675]], "relaxed_in": "r²SCAN", "starting_structure": "a measured one from the Crystallography Open Database"}, "values": {"mean_charges_e": {"Pd": -0.18, "Sb": 0.69, "Se": -0.51}, "mean_basin_volumes_Å3": {"Pd": 18.6, "Sb": 22.8, "Se": 23.8}}, "ground_state": {"method": "r²SCAN", "program": "our DFT code", "energy_above_hull_meV_per_atom": 0, "magnetic_order": "none"}, "run_times": {"this_property": ["Our DFT code, r²SCAN single point with Bader charges (12 atoms, 432 k-points): 43 s on 4 vCPUs (AMD EPYC)."]}}